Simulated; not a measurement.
{"formula": "LiBi3O4I2", "space_group": "Amm2", "property": "orbital make-up of the electronic states", "method": {"name": "r²SCAN, with Löwdin's projections of the states", "program": "our DFT code", "known_error": "In our tests on 61 crystals, our DFT code and VASP agreed within 0.05 eV on a centre and 1 point on a share nine times in ten, but another choice of orbitals often changes a share by 10 to 60% of itself, and typically moves a centre by 0.1 eV, or by 0.3 for an early metal's d and 0.7 for a metal's p."}, "notes": ["Our DFT code projects the states on free atoms' orbitals, made orthogonal by Löwdin's method, and our own script averages over energy, so counts and shares are approximate.", "A shell's centre is the mean energy of the middle 80% of its filled states, over all its element's atoms, and its marks are the means around their 10% and 90% points. Its count includes its share of the bonds, so a formally empty shell has one too.", "What a shell has below the lowest energy that is counted, as in the 2s bands of N, O and F, is left out, so its count can be short.", "Energies are from the valence-band top, and states are counted down to −12 eV, or −17 for Bi 6s. A shell may have gaps between its marks, so its centre is a mean and needn't be a level. Weight in a distant band can pull a mark far out, and the centre too.", "The shares of the highest filled and the lowest empty state are means over any states that are degenerate with them. Those within 0.3 eV can differ, since a flatter band nearby can outweigh that state.", "The rest of the states lies in shells that aren't named, such as most elements' outer s, or in no orbital, as between the atoms. Most metals' empty p shells aren't projected on, so their neighbours' counts and shares take in part of that weight.", "These states are calculated without spin–orbit coupling, which would split Bi 6p and I 5p.", "The remaining notes are on the crystal's structure and ground state.", "With spin–orbit coupling a gap in r²SCAN is usually too narrow, so it needn't be nearer the real one than the gap without."], "caution": "The crystal's structure or ground state is in some doubt; see the notes after the results.", "structure": {"cell": {"a": 5.593, "b": 5.601, "c": 13.442}, "sites": [["Li", "2a", 0, 0, 0], ["Bi", "2a", 0, 0, 0.3727], ["Bi", "2b", 0.5, 0, 0.5403], ["Bi", "2b", 0.5, 0, 0.8749], ["O", "8f", 0.2536, 0.2456, 0.456], ["I", "2a", 0, 0, 0.7148], ["I", "2b", 0.5, 0, 0.2056]], "relaxed_in": "r²SCAN", "starting_structure": "a calculated one from the Materials Project"}, "values": {"filled_shells": {"Bi 6s": {"electrons_per_atom": 1.8, "centre_eV": -9.03, "lower_mark_eV": -10.7, "upper_mark_eV": -1.7}, "Bi 6p": {"electrons_per_atom": 1.5, "centre_eV": -3.89, "lower_mark_eV": -5.4, "upper_mark_eV": -1.9}, "O 2p": {"electrons_per_atom": 5.0, "centre_eV": -3.11, "lower_mark_eV": -6.1, "upper_mark_eV": -1.4}, "I 5p": {"electrons_per_atom": 5.5, "centre_eV": -1.47, "lower_mark_eV": -3.4, "upper_mark_eV": -0.5}}, "shares_within_0.3_eV_of_the_valence_band_top_percent": {"I 5p": 96, "O 2p": 2, "Bi 6p": 1, "Bi 6s": 1, "the rest": 1}, "shares_within_0.3_eV_of_the_conduction_band_bottom_percent": {"Bi 6p": 75, "I 5p": 5, "O 2p": 3, "Bi 6s": 1, "the rest": 15}, "shares_of_the_highest_filled_state_percent": {"I 5p": 99, "the rest": 1}, "shares_of_the_lowest_empty_state_percent": {"Bi 6p": 78, "Bi 6s": 3, "I 5p": 3, "O 2p": 2, "the rest": 13}}, "ground_state": {"method": "r²SCAN", "program": "our DFT code", "energy_above_hull_meV_per_atom": 0, "magnetic_order": "none"}, "notes_on_the_results": {"notes": ["The remaining notes are on the crystal's structure and ground state.", "The competing phase LiI in space group P6_3mc has its ions in tetrahedra, and isn't the usual form, which is rock salt.", "Without spin–orbit coupling, a wide gap in r²SCAN of an oxide of Bi is typically within about 10% of the measured edge of absorption."]}, "run_times": {"this_property": ["Our DFT code, r²SCAN single point with density of states (10 atoms, 5×5×5 k-mesh, 1,210-point k-mesh for the density of states): 23 s on 16 vCPUs (AMD EPYC)."]}}